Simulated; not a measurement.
{"formula": "TiVO3", "space_group": "P1", "property": "effective masses", "method": {"name": "r²SCAN+U without spin–orbit coupling or phonons, as the bare bands' conductivity masses, averaged over each edge's carriers at 300 K", "program": "The DFT code and BoltzTraP2 26.3.1"}, "notes": ["A carrier's mass is the harmonic mean over directions.", "The distance to the next band is the least at one k-point, among the states within 0.1 eV of the edge.", "A density-of-states mass is that of one band with both spins which would hold as many carriers.", "The moments are held in their order, which a real crystal may have lost at 300 K. Another order, even of nearly the same energy, can halve or double a heavy mass.", "These masses can depend strongly on the U, and with the same U two codes differed by a quarter in one of our tests. Real carriers in such a crystal may hop as small polarons, which are left out.", "Coordinates of k are in the reciprocal axes of the conventional cell.", "The remaining notes are on the crystal's structure and ground state.", "In our tests on oxides, the gap in r²SCAN with a U missed measured ones by 0.5 eV on average, and was about as often too wide as too narrow.", "r²SCAN+U can choose the wrong magnetic order, or give one to a crystal that really has none."], "caution": "Some of these results are doubtful; see the notes after them.", "values": {"electron_mass_mₑ": 4.8, "electron_masses_by_direction_mₑ": {"at 19° from [1−10]": 4.0, "at 14° from [10−1]": 4.3, "at 9° from [111]": 7.2}, "electron_density_of_states_mass_mₑ": 4.8, "effective_density_of_conduction_states_at_300_K_per_cm3": 2.7e+20, "conduction_bottom_at": "near k = (−0.14, 0.02, 0.2)", "distance_to_the_next_conduction_band_of_its_spin_eV": 0.08, "distance_to_the_conduction_bottom_of_the_other_spin_eV": 0.11, "hole_mass_mₑ": 14, "hole_masses_by_direction_mₑ": {"at 10° from [11−1]": 9.1, "at 10° from [111]": 13, "at 5° from [1−10]": 34}, "hole_density_of_states_mass_mₑ": 13, "effective_density_of_valence_states_at_300_K_per_cm3": 1.1e+21, "valence_top_at": "near k = (0.13, 0.37, 0.42)", "distance_to_the_next_valence_band_of_its_spin_eV": 0.03, "distance_to_the_valence_top_of_the_other_spin_eV": 0.15}, "structure": {"cell": {"a": 5.063, "b": 5.511, "c": 7.532, "alpha": 83.23, "beta": 90.14, "gamma": 90.21}, "sites": [["Ti", "1a", 0, 0, 0], ["Ti", "1a", -0.0011, 0.4157, 0.706], ["Ti", "1a", 0.4902, 0.5313, 0.4903], ["Ti", "1a", 0.982, 0.3983, 0.2033], ["V", "1a", 0.4932, 0.907, 0.1939], ["V", "1a", 0.4991, 0.911, 0.6928], ["V", "1a", 0.4959, 0.5231, -0.002], ["V", "1a", 0.9957, 0.0235, 0.5023], ["O", "1a", 0.1357, 0.3682, 0.941], ["O", "1a", 0.1428, 0.0708, 0.2424], ["O", "1a", 0.1863, 0.7009, 0.5995], ["O", "1a", 0.305, 0.2378, 0.5961], ["O", "1a", 0.3255, 0.8765, 0.9416], ["O", "1a", 0.3272, 0.5518, 0.2559], ["O", "1a", 0.65, 0.8569, 0.4433], ["O", "1a", 0.6662, 0.5571, 0.7426], ["O", "1a", 0.7009, 0.2146, 0.0995], ["O", "1a", 0.8179, 0.71, 0.0977], ["O", "1a", 0.8299, 0.3737, 0.4414], ["O", "1a", 0.8573, 0.0681, 0.7612]], "relaxed_in": "r²SCAN+U (U = 1.4 eV on Ti and 1 eV on V)", "starting_structure": "a calculated one from the Materials Project"}, "ground_state": {"method": "r²SCAN+U", "program": "dft", "energy_above_hull_meV_per_atom": 29, "magnetic_order": "ferrimagnetic"}, "notes_on_the_results": {"notes": ["HSE06 puts the valence top near k = (0.09, 0.28, 0.16), so the holes' masses may differ from these.", "The gap of these bands, 0.59 eV, is well under HSE06's, 1.12, but HSE06 can overstate the gaps of such compounds, so either may be the nearer.", "The real crystal may be a metal, without these band edges.", "The remaining notes are on the crystal's structure and ground state.", "The crystal lies 29 meV per atom above another structure of this formula, one from the Materials Project in space group R-3.", "Its opposed V moments are equal, as in an antiferromagnet, and it counts as ferrimagnetic only because no symmetry relates their sites."], "on_the_method": {"known_error": "We have no test on magnets or on bands as narrow as its electrons' and holes', whose masses depend strongly on the functional and the U, and whose real carriers often hop as small polarons."}}, "run_times": {"this_property": ["r²SCAN+U single point with band energies, 6 runs (20 atoms, 192 k-points, spin-polarised): from 43 s (bands at 2 k-points) to 1.7 min (bands at 290 k-points) on 16 vCPUs (AMD EPYC), summing to 7.4 min.", "BoltzTraP2, band interpolation and Boltzmann transport (20 atoms, 18 bands, 396 irreducible k-points): 17 s on 4 vCPUs (AMD EPYC).", "Together these used 2.0 vCPU-hours."]}}